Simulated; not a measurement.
{"formula": "AgTa2F12", "space_group": "P-1", "property": "effective masses", "method": {"name": "r²SCAN+rVV10 without spin–orbit coupling or phonons, as the bare bands' conductivity masses, averaged over each edge's carriers at 300 K", "program": "The DFT code and BoltzTraP2 26.3.1"}, "notes": ["A carrier's mass is the harmonic mean over directions.", "The distance to the next band is the least at one k-point, among the states within 0.1 eV of the edge.", "A density-of-states mass is that of one band with both spins which would hold as many carriers.", "Spin–orbit coupling on its heavy atoms can change the masses markedly.", "The moments are held in their order, which a real crystal may have lost at 300 K. Another order, even of nearly the same energy, can halve or double a heavy mass.", "Values are capped at 50 mₑ. A heavier mass is only rough, and the interpolation's noise can make it far too light.", "Coordinates of k are in the reciprocal axes of the conventional cell.", "The remaining notes are on the crystal's structure and ground state.", "Without a U, the gap in r²SCAN+rVV10 of a compound with moments on an open d shell can be several times too narrow.", "r²SCAN+rVV10 can choose the wrong magnetic order, or give one to a crystal that really has none."], "caution": "Some of these results are doubtful; see the notes after them.", "values": {"electron_mass_mₑ": "over 50", "electron_masses_by_direction_mₑ": {"at 30° from a": "over 50", "at 39° from the normal to the ac plane": "over 50", "at 14° from the normal to the ab plane": "over 50"}, "electron_mass_within_layers_mₑ": "over 50", "electron_density_of_states_mass_mₑ": 21, "effective_density_of_conduction_states_at_300_K_per_cm3": 2.4e+21, "conduction_bottom_at": "near k = (0.48, 0.29, 0.04)", "distance_to_the_next_conduction_band_of_its_spin_eV": 4.21, "distance_to_the_conduction_bottom_of_the_other_spin_eV": 4.23, "hole_mass_mₑ": 35, "hole_masses_by_direction_mₑ": {"along a": 14, "at 2° from the normal to the ac plane": "over 50", "at 2° from c": "over 50"}, "hole_mass_within_layers_mₑ": 24, "hole_density_of_states_mass_mₑ": 13, "effective_density_of_valence_states_at_300_K_per_cm3": 1.2e+21, "valence_top_at": "zone-boundary point k = (0.5, 0.5, 0.5)", "distance_to_the_next_valence_band_of_its_spin_eV": 0.89, "distance_to_the_valence_top_of_the_other_spin_eV": 0.21}, "structure": {"cell": {"a": 4.975, "b": 5.417, "c": 8.782, "alpha": 76.56, "beta": 88.6, "gamma": 65.63}, "sites": [["Ag", "1a", 0, 0, 0], ["Ta", "2i", 0.2335, 0.5262, 0.7218], ["F", "2i", 0.1669, 0.2461, 0.2743], ["F", "2i", 0.1994, 0.2797, 0.9252], ["F", "2i", 0.1799, 0.2804, 0.6237], ["F", "2i", 0.2893, 0.7417, 0.8662], ["F", "2i", 0.2972, 0.7503, 0.545], ["F", "2i", 0.3525, 0.6907, 0.2242]], "relaxed_in": "r²SCAN+rVV10", "starting_structure": "a measured one from the Crystallography Open Database"}, "ground_state": {"method": "r²SCAN+rVV10", "program": "dft", "energy_above_hull_meV_per_atom": 0, "magnetic_order": "ferromagnetic", "kind_of_order_is_decided_in_this_method": false}, "notes_on_the_results": {"notes": ["The conduction band comes within 0.02 eV of its bottom at the zone-boundary point k = (0.5, 0.5, 0.5) too.", "Electrons, whose edge lies at a point near k = (0.48, 0.29, 0.04): 120 mₑ at 30° from a, 230 at 39° from the normal to the ac plane and 790 at 14° from the normal to the ab plane, with a harmonic mean of 210. Within the layers the mass runs from 120 mₑ at 30° from a to 240 at 33° from the normal to the ac plane, with a harmonic mean of 160. Their band comes within 0.02 eV of that edge at the zone-boundary point k = (0.5, 0.5, 0.5), where the gap counts as direct. Their density-of-states mass, that of one band with both spins which would hold as many carriers as all their valleys do, is 21.2 mₑ. At the edge's own wavevector, the next band of its spin lies 4.31 eV higher. Among the states within 0.1 eV of the edge, that vertical distance falls to about 4.21 eV. The other spin's edge lies about 4.23 eV higher.", "Holes, whose edge lies at the zone-boundary point k = (0.5, 0.5, 0.5): 13.6 mₑ along a, 110 at 2° from the normal to the ac plane and 310 at 2° from c, with a harmonic mean of 34.9. Within the layers the mass runs from 13.6 mₑ along a to 120 at 14° from the normal to the ac plane, with a harmonic mean of 24.3, or 21.3 with the heavier counted as 50. Their density-of-states mass, that of one band with both spins which would hold as many carriers as all their valleys do, is 13.0 mₑ. At the edge's own wavevector, the next band of its spin lies 0.95 eV lower. Among the states within 0.1 eV of the edge, that vertical distance falls to about 0.89 eV. The other spin's edge lies about 0.21 eV lower.", "The gap of these bands, 1.28 eV, is well under HSE06's, 3.21, so their edges may be other states than the real ones, or have other shapes.", "The remaining notes are on the crystal's structure and ground state.", "Its volume ends 6% smaller than in the measured structure from which it began. The calculation leaves out thermal and zero-point expansion.", "The magnetic order is undecided, since the lowest states are too close to rank with confidence."], "on_the_method": {"known_error": "We have no test on magnets or on bands as narrow as its electrons' and holes', whose masses depend strongly on the functional, and whose real carriers often hop as small polarons."}}, "run_times": {"this_property": ["r²SCAN+rVV10 single point with band energies, 5 runs (15 atoms, 216 k-points, spin-polarised): from 40 s (bands at 1 k-point) to 60 s (bands at 320 k-points) on 16 vCPUs (AMD EPYC), summing to 4.2 min.", "BoltzTraP2, band interpolation and Boltzmann transport (15 atoms, 4 bands, 146 irreducible k-points): 5 s on 4 vCPUs (Intel Xeon).", "Together these used 67 vCPU-minutes."]}}